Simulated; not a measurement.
{"formula": "Ga5Al2", "space_group": "C2/c", "property": "Bader charges", "method": {"name": "r²SCAN, with Bader's analysis of the density", "program": "our DFT code", "known_error": "In our tests on over 100 crystals, our DFT code's and VASP's mean charges of an element differed by 0.01 e in the median, and by about 0.3 e at most, in perchlorates, where our DFT code's match a calculation with all the electrons."}, "notes": ["Sites are numbered by element in the order of the structure's list, and are given only where an element's atoms differ by 0.05 e or more.", "A Bader charge is not an oxidation state: in a salt it's usually smaller, and in an alloy it also counts how the atoms share the space.", "Our own script averages the atoms' charges, and gives any maximum of the density on a bond between two like atoms of a non-metal or metalloid to those atoms.", "Electrons between the atoms, as in an electride, count as an atom's unless the density has a maximum there."], "values": {"mean_charges_e": {"Ga": -0.34, "Al": 0.85}, "charges_of_unlike_sites_e": {"Ga1": -0.66, "Ga2": -0.36, "Ga3": -0.16}, "mean_basin_volumes_Å3": {"Ga": 19.7, "Al": 13.5}}, "structure": {"cell": {"a": 11.897, "b": 4.235, "c": 9.992, "beta": 95.49}, "sites": [["Ga", "4e", 0, 0.1176, 0.25], ["Ga", "8f", 0.1403, 0.1259, 0.971], ["Ga", "8f", 0.2146, 0.3677, 0.325], ["Al", "8f", 0.0696, 0.3812, 0.6141]], "relaxed_in": "r²SCAN", "starting_structure": "a calculated one from the Alexandria database"}, "ground_state": {"method": "r²SCAN", "program": "our DFT code", "energy_above_hull_meV_per_atom": 112, "magnetic_order": "none"}, "run_times": {"this_property": ["Our DFT code, r²SCAN single point with Bader charges (14 atoms, 400 k-points): 17 s on 16 vCPUs (AMD EPYC)."]}}